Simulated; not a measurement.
{"formula": "FeHfF6", "space_group": "Immm", "property": "surface energy and band edges", "of": {"face": "(0 0 1)", "termination": "F, with FeHfF4 at 2.00 Å beneath it as cut"}, "method": {"name": "r²SCAN+U (U = 2.5 eV on Fe) on a slab", "program": "dft"}, "notes": ["Those differ slightly, which adds to the error of any difference between the runs, and can by itself fail a check.", "The cut parts a slightly buckled plane of atoms, and a face that ends in the whole plane can have very different values.", "The cut breaks 6.1 Fe–F (2.09 Å) bonds per nm², for the two new faces together.", "In the slab, the orbitals that have a U started from the crystal's own filling. The free atoms were slightly shaken. The outer ions' other fillings weren't searched, and one may lie lower.", "The slab is bare and stoichiometric. A learned potential (PET-OMat) chose its cut and starting positions, from which r²SCAN+U relaxed it.", "The values leave out spin–orbit coupling.", "The remaining notes are on the crystal's structure and ground state.", "In our tests on five chlorides and bromides, the gap in r²SCAN with a U was up to 1.5 eV too narrow. We have tested no fluoride, whose gap may be several eV too narrow.", "r²SCAN+U can choose the wrong magnetic order, or give one to a crystal that really has none.", "With a U, an order of the d orbitals can distort a crystal far more than it really does."], "caution": "Some of these results are doubtful; see the notes after them.", "values": {"surface_energy_J_per_m2": null, "ionisation_energy_eV": null, "electron_affinity_eV": null}, "structure": {"cell": {"a": 5.663, "b": 5.811, "c": 8.167}, "sites": [["Fe", "2a", 0, 0, 0], ["Hf", "2c", 0.5, 0.5, 0], ["F", "4i", 0, 0, 0.2558], ["F", "8n", 0.2501, 0.2562, 0]], "relaxed_in": "r²SCAN+U (U = 2.5 eV on Fe)", "starting_structure": "a calculated one from the Materials Cloud three-dimensional crystals database, as copied in the data set Massive Atomic Diversity", "slab": {"atoms": 48, "thickness_A": 12.3, "surface_cell": {"a": 5.81, "b": 11.33, "gamma": 90.0}}}, "ground_state": {"method": "r²SCAN+U", "program": "dft", "energy_above_hull_meV_per_atom": 17, "magnetic_order": "antiferromagnetic"}, "notes_on_the_results": {"notes": ["The slab, or the cell that it's set against, may not have kept the crystal's state of spins and orbitals. So its figures are unreliable, and none is given as a value.", "The remaining notes are on the crystal's structure and ground state.", "The crystal's relaxation began in space group Fm-3m with 8 atoms in the primitive cell, and didn't keep that symmetry."], "on_the_method": {"known_error": "None applies, since it gives no value."}}, "run_times": {"this_property": ["The learned potential PET-OMat, first guess at the structure, which DFT may not use (16 atoms): 11 s on 4 vCPUs (AMD EPYC).", "The learned potential PET-OMat, screening and relaxations of candidate slabs, 3 runs (at most 96 atoms): from 2.9 min (1 face) to 11 min (12 faces) on 16 vCPUs (AMD EPYC), summing to 18 min.", "r²SCAN+U relaxation in a fixed cell, 5 runs (spin-polarised): from 50 s (16 atoms, 48 k-points, 8 steps) to 10 min (48 atoms, 6 k-points, cell with vacuum, 16 steps) on 16 vCPUs (AMD EPYC), summing to 18 min.", "r²SCAN+U single point, 3 runs (16 atoms, spin-polarised): from 40 s to 45 s (both of those: 48 k-points) on 4 vCPUs (AMD EPYC), summing to 2.1 min.", "r²SCAN+U single point, 2 runs (48 atoms, 8 k-points, spin-polarised, cell with vacuum): 57 to 96 s each on 16 vCPUs (AMD EPYC).", "r²SCAN+U relaxation in a fixed cell, with its SCF unconverged (80 atoms, 4 k-points, spin-polarised, cell with vacuum): 29 min on 16 vCPUs (AMD EPYC).", "r²SCAN+U relaxation in a fixed cell (80 atoms, 4 k-points, spin-polarised, cell with vacuum, 11 steps): 4.0 h on 32 vCPUs (Intel Xeon).", "r²SCAN+U single point (80 atoms, 4 k-points, spin-polarised, cell with vacuum): 1.8 min on 16 vCPUs (AMD EPYC).", "r²SCAN+U single point with band energies, 2 runs (16 atoms, bands at 1 k-point, spin-polarised): 18 s (24 k-points) and 27 s (30 k-points) on 4 vCPUs (AMD EPYC).", "HSE06 single point (16 atoms, 24 k-points, spin-polarised): 34 s on 16 vCPUs (AMD EPYC).", "Together these used 146 vCPU-hours.", "These runs were for 3 cuts of its faces together."]}}